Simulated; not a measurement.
{"step": "HCOOH* → HCO* + OH*", "face": "Mo(111)", "about": "Part of a network of reactions for the thermal atomic layer deposition of Mo on itself. The slab was cut from the crystal at rev-vdW-DF2's lattice (a = 3.149 Å), and is 9.7 Å thick, with its lowest 50% of atoms held. In rev-vdW-DF2 its surface energy is 8% above that of the lowest face that was tried, (110). In rev-vdW-DF2's tests of this slab with Cl, CO and an adatom, a finer k-mesh than the energies' moved an energy of adsorption by up to 0.03 eV (1.5%), a wider cell (where the site was the same) by 0.010 eV (0.6%), and more held layers by 0.06 eV (3.7%), where the percentages are of those energies' mean size.", "method": "Plane-wave PAW DFT in our DFT code. rev-vdW-DF2 made the structures and vibrations, from starts that learned potentials proposed, and r²SCAN+rVV10, optB88-vdW and RPBE are single points on those structures. optB88-vdW is close kin to rev-vdW-DF2, so their agreement shows little, and RPBE has no dispersion, so it binds large fragments too weakly. A star marks what is adsorbed. Each fragment is alone in its cell on a clean face, where a film that grows is crowded and rough. Energies are electronic, with no zero-point energy unless they say so. The slab is Mo84, with its lowest 42 atoms held, in a cell of 1.20 nm² by 25 Å, with a dipole correction. Its k-mesh is 2×2 shifted for structures and 3×3 shifted for energies, which are extrapolated from a Gaussian smearing of 0.2 eV. Each energy had a search for lower electronic states. rev-vdW-DF2's also tested for a magnet, and the other methods have spin only where it found one. Wavenumbers are with the slab held still, so by the reduced mass the stretch of a bond to one of its atoms is too low, by up to about half where that atom is much the lighter. Reactants and products are each at their lowest found, and apart, from runs that aren't among those timed here. Free molecules and solids were relaxed in rev-vdW-DF2 too, in cells and meshes of their own, and each method has one cutoff for them and the slab. Atoms count as bonded within 1.22 times the sum of their covalent radii plus 0.1 Å, and hollows of different stacking aren't told apart.", "search": "The learned potential PET-MAD began 18 scans and 40 guesses with the bonds half made, and refined the lowest, which it also tried at 24 other places. Another learned potential climbed from 32 copies of the lowest tops. DFT tried 4 of the lowest paths, and a lower one may exist. Moves between sites and conformers are taken to be faster than the step. One calculator jumped between all these structures, which is the likely cause of any warning on its trajectory's energy.", "known_errors": ["Against 15 barriers of small molecules on Ru, Rh, Ir and NiAl, derived from measurements (three are those of functionals that match molecular beams, one of them RPBE), the mean absolute error was 0.41 eV (46% of the mean size) in rev-vdW-DF2, 0.50 (55%) in r²SCAN+rVV10, 0.35 (39%) in optB88-vdW and 0.16 (18%) in RPBE. On average rev-vdW-DF2 put the 7 from the gas 0.56 eV (77%) too low, the 5 splittings on the surface 0.29 eV (31%) too low and the 3 recombinations 0.28 eV (22%) too high. In rev-vdW-DF2, 29 differences between them of over 0.2 eV (0.87 on average) were 58% off, and 86% had the right sign. So rev-vdW-DF2 missed our pass mark (0.2 eV and 25%, with differences under 50% off and 85% right in sign). RPBE met it. Trends between faces are barely tested. No measured case had a halogen, a precursor or a large ligand, or was on Mo or a silicide.", "A random 162 steps were searched again on PET-MAD alone, about three times as hard and from another seed. In rev-vdW-DF2 its top was over 0.1 eV lower (about 14% of a typical barrier) in 24, and that much higher in 11. Only 10 of the lower ones were converged saddles that lead to the products, and those were at most 0.5 eV lower.", "As a test of the program alone, VASP made r²SCAN+rVV10 single points on the same structures for 1099 steps of smaller fragments without spin. Its barriers differed from our DFT code's by a mean 0.004 eV (0.6% of their mean size), and by at most 0.03."], "outcome": "The top is a saddle that was converged on DFT's forces, with a negative curvature along its mode. DFT relaxations from its two sides gave the structures before and after it. Those could stop at 0.05 eV/Å, so either may be a shelf and no true minimum.", "top_above_the_reactants_eV": {"rev-vdW-DF2": 0.11, "r²SCAN+rVV10": 0.14, "optB88-vdW": 0.08, "RPBE": 0.08, "range": "0.06 eV, 59% of their mean size (0.06 eV without RPBE)"}, "top_above_the_free_molecule_eV": {"rev-vdW-DF2": -1.61, "r²SCAN+rVV10": -1.84, "optB88-vdW": -1.69, "RPBE": -0.82, "range": "1.02 eV, 68% of their mean size (0.23 eV without RPBE)", "signs": "agree"}, "reaction_energy_eV": {"rev-vdW-DF2": -0.77, "r²SCAN+rVV10": -0.86, "optB88-vdW": -0.74, "RPBE": -0.73, "range": "0.13 eV, 17% of their mean size (0.12 eV without RPBE)", "signs": "agree"}, "rates": {"about": "By transition-state theory, at kT/h over the highest in free energy of the top and the two sides, with no tunnelling, diffusion or count of equivalent paths. Where two fragments meet, a constant is per site, and is to be multiplied by both coverages. The adsorbate's atoms vibrate harmonically on a rigid slab, with imaginary modes and those under 50 cm⁻¹ raised to that, which understates the entropy of what is loosely bound.", "°C": [200, 300, 400], "forward": {"rev-vdW-DF2_zero_point_change_to_the_top_eV": -0.05, "rev-vdW-DF2_prefactor_over_the_top_at_300_°C_per_s": "1.1e+13", "log10_rate_constant_per_s": {"rev-vdW-DF2": [12.4, 12.5, 12.6], "r²SCAN+rVV10": [12.1, 12.3, 12.4], "optB88-vdW": [12.7, 12.8, 12.9], "RPBE": [12.7, 12.8, 12.9], "range": [0.6, 0.5, 0.5], "range_without_RPBE": [0.6, 0.5, 0.5]}}, "backward": {"rev-vdW-DF2_zero_point_change_to_the_top_eV": 0.04, "rev-vdW-DF2_prefactor_over_the_top_at_300_°C_per_s": "6.9e+12", "log10_rate_constant_per_s": {"rev-vdW-DF2": [3.0, 4.7, 5.9], "r²SCAN+rVV10": [1.7, 3.7, 5.0], "optB88-vdW": [3.6, 5.2, 6.4], "RPBE": [3.7, 5.3, 6.5], "range": [2.0, 1.6, 1.5], "range_without_RPBE": [1.9, 1.5, 1.4]}}, "from_the_gas": {"about": "Of an ideal gas that is trapped at every collision, and then either leaves or takes this step, on 15 sites a nm².", "collisions_per_site_and_s_at_10_Pa": [12000.0, 11000.0, 10000.0], "log10_chance_per_collision": {"rev-vdW-DF2": [0.0, 0.0, 0.0], "r²SCAN+rVV10": [0.0, 0.0, 0.0], "optB88-vdW": [0.0, 0.0, 0.0], "RPBE": [0.0, 0.0, 0.0], "range": [0.0, 0.0, 0.0], "range_without_RPBE": [0.0, 0.0, 0.0]}}}, "in_rev-vdW-DF2": {"apart": {"HCOOH*": "O to 1 Mo (×2); C to 2 Mo", "HCO*": "C to 3 Mo; H to 1 Mo; O to 1 Mo", "OH*": "O to 2 Mo"}, "along_the_path": {"before": {"eV_against_the_top_on_the_structures_mesh": -0.11, "parting_C2–O4_Å": 1.52, "bonded": "O to 1 Mo (×2); C to 2 Mo"}, "top": {"eV_against_the_top_on_the_structures_mesh": 0.0, "parting_C2–O4_Å": 1.86, "bonded": "O to 1 Mo (×2); C to 2 Mo"}, "after": {"eV_against_the_top_on_the_structures_mesh": -0.82, "parting_C2–O4_Å": 3.58, "bonded": "O to 1 Mo (×2); C to 3 Mo; H to 1 Mo"}}, "at_the_top": {"bonds_to_the_slab_Å": {"O1–Mo(s)": [2.04], "C2–Mo(s)": [2.2, 2.67], "O4–Mo(s)": [2.07]}, "own_bonds_Å": {"O1–C2": 1.32, "C2–H3": 1.12, "O4–H5": 0.98}, "bader_charge_e": -1.07, "bader_charges_e": {"O1": -1.13, "C2": 0.51, "H3": 0.02, "O4": -1.04, "H5": 0.56}, "work_function_eV": {"clean": 4.27, "with_it": 4.29}, "d_band_centre_of_the_bonded_atoms_when_clean_eV": -0.13, "largest_move_of_a_slab_atom_Å": 0.14, "wavenumbers_cm-1": "308i 66 123 153 330 399 412 445 519 793 983 1160 1229 2763 3614", "structure_Å": "O1 0.00 0.00 1.87; C2 -0.58 1.12 1.47; H3 -1.36 1.48 2.18; O4 0.57 2.49 1.96; H5 1.26 1.98 2.44; Mo(s) 0.27 -1.03 0.13; Mo(s) -0.58 1.39 -0.72; Mo(s) 1.12 3.30 0.13"}}, "notes": ["No barrier was sought between the gas and its adsorbed state."], "run_times": ["a search for a fragment's poses with the learned potential PET-MAD (89 atoms): 420 s on 16 vCPUs (AMD EPYC).", "a search for a step's saddles with the learned potential PET-MAD (89 atoms): 951 s on 16 vCPUs (AMD EPYC).", "rev-vdW-DF2 search for a saddle and its ends in our DFT code, with the learned potential PET-MAD choosing the steps, 2 runs (89 atoms): 2,124 to 7,633 s each on 16 vCPUs (Intel Xeon).", "rev-vdW-DF2 relaxation of a slab in our DFT code (84 atoms): 71 s on 16 vCPUs (Intel Xeon).", "rev-vdW-DF2 single point on a slab in our DFT code, with a search for lower electronic states, 3 runs (84 to 89 atoms): 55 to 929 s each on 16 vCPUs (AMD EPYC, Intel Xeon).", "r²SCAN+rVV10 single point on a slab in our DFT code, with a search for lower electronic states, 2 runs (84 to 89 atoms): 183 to 586 s each on 16 vCPUs (AMD EPYC).", "optB88-vdW single point on a slab in our DFT code, with a search for lower electronic states, 2 runs (84 to 89 atoms): 81 to 253 s each on 16 vCPUs (Intel Xeon).", "RPBE single point on a slab in our DFT code, with a search for lower electronic states, 2 runs (84 to 89 atoms): 94 to 168 s each on 16 vCPUs (AMD EPYC, Intel Xeon).", "searches for saddles and their ends with a learned potential, and not DFT (89 atoms): 21 s on one shared H100.", "rev-vdW-DF2 force constants of an adsorbate by finite differences in our DFT code (89 atoms): 1,249 s on 16 vCPUs (AMD EPYC)."]}